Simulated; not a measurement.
{"formula": "Ba3Ag3In", "space_group": "Cmcm", "property": "relaxed structure and formation energy", "method": {"name": "r²SCAN", "program": "dft", "known_error": "On alloys and other crystals with few anions or none in our tests, it missed measured formation enthalpies by 0.05 eV per atom and volumes by 1.5% on average. Its competing phases and elements may have used any of our builds. Put on one zero, their energies agreed within 0.13 meV per atom in nine of ten, but about one magnetic run in fifty ended in another state."}, "notes": ["A learned potential took the relaxation's first steps, and DFT finished it. No distortion of lower symmetry was looked for, except any that an order of spins or orbitals brings, so the crystal may be unstable against one.", "The hull is built from a list of measured and predicted phases of these elements, in the same method. Most of those were relaxed by a learned potential and then loosely by DFT, which in a few left the potential's cell as it was.", "In our tests the cohesive energies of 22 transition metals missed by 0.4 eV per atom on average, and a compound carries its elements' errors in proportion.", "The states at the Fermi level are averaged over about 0.1 eV.", "A label such as Ba1 counts that element's sites, in the structure's order.", "The formation energy is relative to bcc Ba, fcc Ag and tetragonal In.", "Our list of phases has no other structure of this formula, so none was compared."], "values": {"formation_energy_eV_per_atom": -0.335, "energy_above_hull_meV_per_atom": 32, "cohesive_energy_eV_per_atom": 2.78, "band_gap_eV": 0.0, "states_at_fermi_level_per_eV_per_atom": 0.7, "unenhanced_sommerfeld_coefficient_mJ_per_K2_per_mol_of_atoms": 1.65, "density_g_per_cm3": 6.11, "volume_Å3_per_atom": 33.0, "magnetic_order": "none", "dimensions_of_bonding": 3, "is_polar": false, "nearest_neighbours_Å": {"Ag–Ag": 2.91, "Ag–In": 2.96, "Ba–Ag": 3.4}, "neighbours": {"Ba1": "7 Ag (2 at 3.40, 4 at 3.59 and 1 at 3.64 Å), 2 In at 3.95 Å and 6 Ba (2 at 4.18 and 4 at 4.27 Å)", "Ba2": "6 Ag at 3.45 to 3.56 Å, 3 In (1 at 3.76 and 2 at 3.90 Å) and 5 Ba (2 at 4.06, 1 at 4.18 and 2 at 4.27 Å)", "Ag1": "2 Ag at 2.91 Å (118° apart) and 7 Ba (2 at 3.40, 4 at 3.56 and 1 at 3.64 Å)", "Ag2": "2 Ag at 2.91 and 3.36 Å, 2 In at 2.96 Å and 6 Ba at 3.45 to 3.59 Å", "In": "4 Ag at 2.96 Å and 8 Ba (2 at 3.76, 4 at 3.90 and 2 at 3.95 Å) [icosahedron]"}, "lowest_mixture_of_other_formulas": [{"formula": "BaAg2", "space_group": "P6/mmm", "share_of_atoms": 0.429, "formation_energy_eV_per_atom": -0.291, "structure_is_from": "the Materials Project"}, {"formula": "BaAg", "space_group": "Pnma", "share_of_atoms": 0.286, "formation_energy_eV_per_atom": -0.267, "structure_is_from": "the Materials Project"}, {"formula": "BaIn", "space_group": "Cmcm", "share_of_atoms": 0.286, "formation_energy_eV_per_atom": -0.579, "structure_is_from": "the Materials Project"}], "energy_above_that_mixture_meV_per_atom": 32}, "structure": {"cell": {"a": 4.864, "b": 12.031, "c": 15.789}, "sites": [["Ba", "4c", 0, -0.0023, 0.25], ["Ba", "8f", 0, 0.2834, 0.0998], ["Ag", "4c", 0, 0.6952, 0.25], ["Ag", "8f", 0, 0.4301, 0.5921], ["In", "4a", 0, 0, 0]], "relaxed_in": "r²SCAN", "before_relaxation": {"source": "a calculated one from the Alexandria database", "space_group": "Cmcm", "cell": {"a": 4.854, "b": 12.169, "c": 16.064}, "sites": [["Ba", "4c", 0, 0.0017, 0.25], ["Ba", "8f", 0, 0.2857, 0.1003], ["Ag", "4c", 0, 0.7035, 0.25], ["Ag", "8f", 0, 0.4264, 0.5939], ["In", "4a", 0, 0, 0]]}}, "notes_on_the_results": {"notes": ["The BaAg₂ in the mixture lies 7 meV per atom below a measured form, which is in space group Imma (COD 2009180).", "No lower state came from starting with parallel or opposed spins. The relaxation ended with a net 0.40 μB in its cell of 14 atoms, which counts as only a trace, so the final run had no spin."]}, "run_times": {"relaxation_and_ground_state": ["The learned potential PET-MAD, first guess at the structure, which DFT may not use (14 atoms): 20 s on 4 vCPUs (AMD EPYC).", "r²SCAN single point (14 atoms, 24 k-points, spin-polarised): 7 s on 16 vCPUs (AMD EPYC).", "r²SCAN single point, 10 runs: from 23 s to 2.6 min (both of those: 14 atoms, 80 k-points, spin-polarised, light settings) on 4 vCPUs, summing to 12 min.", "r²SCAN relaxation (14 atoms, 96 k-points, spin-polarised, 5 steps): 5 s on one H100 GPU.", "r²SCAN single point with band energies (14 atoms, 120 k-points, bands at 112 k-points): 3 s on one H100 GPU.", "Together these used 53 vCPU-minutes and 8 s of an H100."]}}